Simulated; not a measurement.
{"formula": "Zn3P2", "space_group": "P4_2/nmc", "property": "relaxed structure and ground state", "method": {"name": "vdW-DF-cx", "program": "VASP 6.6.1", "in_general": "The crystal is relaxed with density functional theory in VASP, a plane-wave PAW code, using vdW-DF-cx, a nonlocal van der Waals functional, with spin. DFT starts from a learned potential's guess (PET-MAD or PET-OMat) where that lies near the starting structure, and from the starting structure too where the guess goes far. A few collinear magnetic orders are tried wherever a moment survives, and the relaxation keeps the starting symmetry unless such an order lowers it. All this is at 0 K, for perfectly ordered crystals, without zero-point energy, spin–orbit coupling or a Hubbard U. VASP gives the energies, forces and stresses, and our own optimiser moves the atoms and the cell, with the stress corrected for the finite cutoff."}, "structure": {"origin_choice": 2, "cell": {"a": 8.025, "c": 11.278}, "sites": [["Zn", "8g", 0.25, 0.0315, 0.1354], ["Zn", "8g", 0.25, 0.5028, 0.3963], ["Zn", "8g", 0.25, 0.5312, 0.8583], ["P", "4c", 0.75, 0.25, 0.0027], ["P", "4d", 0.25, 0.25, 0.4961], ["P", "8f", 0.0029, 0.9971, 0.25]], "relaxed_in": "vdW-DF-cx", "starting_structure": "a measured one from the Crystallography Open Database", "before_relaxation": {"space_group": "P4_2/nmc", "origin_choice": 2, "cell": {"a": 8.078, "c": 11.397}, "sites": [["Zn", "8g", 0.25, 0.0325, 0.1334], ["Zn", "8g", 0.25, 0.5033, 0.3962], ["Zn", "8g", 0.25, 0.5324, 0.8568], ["P", "4c", 0.75, 0.25, 0.0029], ["P", "4d", 0.25, 0.25, 0.4943], ["P", "8f", 0.0043, 0.9957, 0.25]]}}, "values": {"volume_Å3_per_atom": 18.16, "density_g_per_cm3": 4.72, "formation_energy_eV_per_atom": -0.163, "band_gap_eV": 0.27, "least_direct_gap_eV": 0.27, "magnetic_order": "none"}, "measured": ["Measured at an unlisted temperature: a = 8.078 Å and c = 11.397 Å (Zhurnal Strukturnoi Khimii 45, 889, 2004; COD 1539991). The relaxed volume is 2.3% smaller. In the measured cell, the relaxed fractional coordinates put every atom within 0.03 Å of its measured place."], "notes_on_the_results": {"notes": ["Relaxed Zn₃P₂: space group P4_2/nmc, 40 atoms in the primitive cell, 18.16 Å³ per atom, 4.72 g/cm³", "Neighbours: Zn1 has 4 P (1 at 2.35, 2 at 2.38 and 1 at 2.74 Å) and 3 Zn (1 at 2.96 and 2 at 3.03 Å) [ZnP₄ tetrahedron, uneven bonds, angles 102 to 117°]. Zn2 has 4 P (2 at 2.32 and 2 at 2.58 Å) and 5 Zn (1 at 2.96, 2 at 3.03 and 2 at 3.06 Å) [ZnP₄ tetrahedron, uneven bonds, angles 100 to 120°]. Zn3 has 4 P (1 at 2.35, 2 at 2.38 and 1 at 2.74 Å) [ZnP₄ tetrahedron, uneven bonds, angles 101 to 117°]. P1 has 6 Zn (2 at 2.32, 2 at 2.35 and 2 at 2.74 Å). P2 has 6 Zn (2 at 2.32, 2 at 2.35 and 2 at 2.74 Å). P3 has 6 Zn (4 at 2.38 and 2 at 2.58 Å).", "Formation energy: −0.163 eV per atom, from hcp Zn (space group P6_3/mmc) and black P (space group Cmce; measured enthalpies usually start from red P or else from white P, which lies higher).", "Magnetism: no moments survive from a start with parallel spins.", "Band gap (vdW-DF-cx): 0.27 eV, direct, at Γ."]}, "run_times": {"this_calculation": ["The learned potential PET-MAD, first guess at the structure, which DFT may not use (40 atoms): 10 s on 4 vCPUs (AMD EPYC).", "VASP, vdW-DF-cx single point, 3 runs (40 atoms): from 2.6 min (8 k-points, spin-polarised, light settings) to 6.1 min (32 k-points) on 32 vCPUs, summing to 14 min.", "The learned potential PET-OMat, finite-difference Hessian to precondition DFT's relaxation (40 atoms): 21 s on 4 vCPUs (Intel Xeon).", "VASP, vdW-DF-cx relaxation (40 atoms, 18 k-points, 4 steps): 8.3 min on 32 vCPUs (AMD EPYC).", "VASP, vdW-DF-cx single point with band energies (40 atoms, 36 k-points, bands at 60 k-points): 20 min on 32 vCPUs (AMD EPYC).", "Together these used 23 vCPU-hours."]}}